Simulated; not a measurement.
{"formula": "Co2FePaO6", "space_group": "R3", "property": "magnetic ground state among collinear orders", "method": {"name": "r²SCAN+U (U = 2.3 eV on Co and 2.5 eV on Fe)", "program": "dft", "known_error": "On oxides and halides with a U in our tests, it told rightly whether a magnet has a net moment or is an antiferromagnet in 158 of 184, missed measured ordered moments by 0.3 μB on average, and gave an order to 10 of 11 that really have none."}, "notes": ["The moments are spins alone, and a site's is that within a sphere whose radius is about 0.4 of its atom's shortest bond.", "A label such as Co1 counts that element's sites, in the structure's order.", "The values with spin–orbit coupling rest on a further run, with no atom moved and the spins started along c. All the others leave it out.", "Few compounds of Pa have been made, so a missing competing phase is likelier than usual.", "In our tests on oxides, the gap in r²SCAN with a U missed measured ones by 0.5 eV on average, and was about as often too wide as too narrow."], "caution": "Some of these results are doubtful; see the notes after them.", "structure": {"cell": {"a": 5.313, "c": 14.295}, "sites": [["Co", "3a", 0, 0, 0], ["Co", "3a", 0, 0, 0.5029], ["Fe", "3a", 0, 0, 0.7121], ["Pa", "3a", 0, 0, 0.213], ["O", "9b", 0.0363, 0.3797, 0.2799], ["O", "9b", 0.0261, 0.6789, 0.7765]], "relaxed_in": "r²SCAN+U (U = 2.3 eV on Co and 2.5 eV on Fe)", "starting_structure": "a calculated one from the Alexandria database"}, "values": {"magnetic_order": "ferrimagnetic", "kind_of_order_is_decided_in_this_method": true, "net_moment_μB_per_formula_unit": 5.0, "magnetisation_T": 0.5, "site_moments_μB": {"Co1": 2.54, "Co2": -2.55, "Fe": 4.0, "Pa": 0.06, "O1": 0.08, "O2": 0.09}, "with_spin_orbit": {"sizes_of_spin_moments_μB": {"Co": 2.54, "Fe": 3.99}, "net_spin_moment_μB_per_formula_unit": 4.99}, "without_it_on_the_same_k_points": {"sizes_of_spin_moments_μB": {"Co": 2.55, "Fe": 4.0}, "net_spin_moment_μB_per_formula_unit": 5.0}, "list_of_orders": [{"order": "the ground state's order (spins opposed in all of the Co2–Fe pairs at 2.98 Å, none of the Co1–Fe pairs at 3.14 Å, all of the Co2–Fe pairs at 3.55 Å and all of the Co1–Co2 pairs at 3.86 Å)", "energy_meV_per_magnetic_atom": -27}, {"order": "spins opposed in none of the Co2–Fe pairs at 2.98 Å, none of the Co1–Fe pairs at 3.14 Å, all of the Co2–Fe pairs at 3.55 Å and none of the Co1–Co2 pairs at 3.86 Å", "energy_meV_per_magnetic_atom": -27}, {"order": "spins opposed in none of the Co2–Fe pairs at 2.98 Å, all of the Co1–Fe pairs at 3.14 Å, all of the Co2–Fe pairs at 3.55 Å and all of the Co1–Co2 pairs at 3.86 Å", "energy_meV_per_magnetic_atom": -25}, {"order": "Co opposed to Fe (spins opposed in all of the Co2–Fe pairs at 2.98 Å, all of the Co1–Fe pairs at 3.14 Å, all of the Co2–Fe pairs at 3.55 Å and none of the Co1–Co2 pairs at 3.86 Å)", "energy_meV_per_magnetic_atom": -13.2}, {"order": "parallel spins", "energy_meV_per_magnetic_atom": 0}]}, "ground_state": {"method": "r²SCAN+U", "program": "dft", "energy_above_hull_meV_per_atom": 70}, "notes_on_the_results": {"notes": ["By their coarse meshes of k-points, the list's energies can be several meV off.", "Spins are opposed in all of the Co2–Fe pairs at 2.99 Å and in none of the Co1–Fe pairs at 3.14 Å.", "This is the lowest state found from 17 collinear starts. The list's distances and energies, per Co or Fe atom, are from rougher runs with fewer k-points, on the structure relaxed from parallel spins. With the two compared states relaxed and with the full k-points, this state lies 28 meV per Co or Fe atom below parallel spins. The list leaves out further states, from −19.4 up.", "The electrons with a U may settle in several states, and this is the lowest that a search found in this cell."]}}